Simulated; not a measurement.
{"formula": "ScRh4Al3", "space_group": "P4/mmm", "property": "plasma frequency and Fermi velocity", "method": {"name": "r²SCAN", "program": "The DFT code and BoltzTraP2 26.3.1", "known_error": "In our tests on 28 metals, its plasma frequencies missed the measured ones by 13% in the median and were mostly too high, most of all in the magnets Fe and FeSn, at 1.7 and 2.6 times the measured."}, "notes": ["BoltzTraP2 interpolated the bands from 1088 irreducible k-points. The sums over the Fermi surface are at 300 K, without spin–orbit coupling. The plasma frequency is Drude's, unscreened. All electrons are taken to have one mean free path λ, which isn't calculated. Correlations that make electrons heavier are left out."], "structure": {"cell": {"a": 4.274, "c": 6.122}, "sites": [["Sc", "1a", 0, 0, 0], ["Rh", "4i", 0, 0.5, 0.2607], ["Al", "1b", 0, 0, 0.5], ["Al", "1c", 0.5, 0.5, 0], ["Al", "1d", 0.5, 0.5, 0.5]], "relaxed_in": "r²SCAN", "starting_structure": "a calculated one from the Alexandria database"}, "values": {"plasma_frequency_eV": 4.06, "rms_fermi_velocity_1e5_m_per_s": 6.33, "resistivity_times_mean_free_path_1e-16_ohm_m2": 20.4, "lowest_plasma_frequency_eV": 3.88, "highest_plasma_frequency_eV": 4.14, "resistivity_times_mean_free_path_along_best_axis_1e-16_ohm_m2": 18.8, "resistivity_times_mean_free_path_along_worst_axis_1e-16_ohm_m2": 21.3}, "ground_state": {"method": "r²SCAN", "program": "dft", "energy_above_hull_meV_per_atom": 0, "magnetic_order": "none"}, "notes_on_the_results": {"notes": ["The plasma frequency is 4.14 eV in the ab plane and 3.88 along c, with a root mean square of 4.06. On their own k-mesh, these sums have 0.22 states per eV and atom at the Fermi level.", "The resistivity times λ is 21.3 × 10⁻¹⁶ Ω m² in the ab plane and 18.8 along c, with a harmonic mean of 20.4."]}, "run_times": {"this_property": ["r²SCAN single point with band energies, 2 runs (8 atoms, 392 k-points): 9 s (bands at 75 k-points) and 14 s (bands at 180 k-points) on 4 vCPUs (AMD EPYC).", "r²SCAN single point with band energies, 5 runs (8 atoms, 392 k-points): from 6 s (bands at 432 k-points) to 12 s (bands at 320 k-points) on 16 vCPUs (AMD EPYC), summing to 45 s.", "BoltzTraP2, band interpolation and Boltzmann transport, 4 runs (8 atoms, 5 bands): from 7 s (75 irreducible k-points) to 16 s (1,088 irreducible k-points) on 4 vCPUs (Intel Xeon), summing to 42 s.", "Together these used 16 vCPU-minutes."]}}